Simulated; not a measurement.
{"series": "on hydroxylated monoclinic ZrO₂(-111), with 4.5 bridging OH per nm²: Zr(OMe)₄ monomer loses one OMe after another, the first as it arrives from the gas", "what_changes": "the number of ligands already lost", "about": "These values are gathered from the members' own records, and the series may have further members that aren't given here. A pair of members is compared in the methods that have both. The methods disagree on it if two put it in opposite orders, each by more than any stated margin, and it's otherwise too close to tell if one is within that margin. Signs are counted likewise. A percentage is null where the mean size is within the margin. Agreement between methods doesn't show that they're right.", "quantities": [{"quantity": "the barrier from the lowest earlier minimum on the surface to the saddle, in eV", "methods_and_checks": ["Plane-wave PAW DFT on slabs in VASP 6.6.1, with no zero-point terms. A learned potential proposed the structures, r²SCAN+rVV10 converged them, and any other method is a single point on those. This sort of step missed our check against measurements. Against 4 measured apparent activation energies, of silanes with silica's OH and of water with Al–CH₃, with zero-point terms added, r²SCAN+rVV10 was off by 0.27 eV on average (31% of their mean size), and too low in 2. On the same structures the error was 0.26 eV (30%) in HSE06-D3(BJ), 0.28 eV (33%) in rev-vdW-DF2, 0.48 eV (56%) in RPBE. Of 5 differences over 0.3 eV between those cases, r²SCAN+rVV10 had the right sign in 3, and was off by 0.45 eV (55%) on average. One reference was measured in supercritical CO₂, and one is our slope through two measured rates. No barrier of a metal precursor, or on a nitride, was checked. As a rough test of energies, one molecule's ligand exchanges in r²SCAN+rVV10 released this share of a whole cycle's measured heat, which includes the film's condensation: 72% for Al₂O₃. These checks, and any counts of repeated searches, are from calculations in our DFT code, another code. On our DFT code's structures for 81 cases, VASP's barriers and energies differed from that code's by a mean 0.016 eV in r²SCAN+rVV10 (1.4% of their mean size), by 0.009 eV or less in HSE06-D3(BJ) and RPBE (under 1%), and by 0.031 eV in rev-vdW-DF2 (3%). In the 38 quickest of 64 cases that were repeated whole, r²SCAN+rVV10's values differed by a median 0.013 eV (1%). But three of those searches ended with another path or site, and had values up to fourfold, or 1.5 eV, apart. RPBE has no dispersion term, so can put a state that dispersion binds, as it does a large adsorbed molecule, far too high. The methods' agreement is therefore also counted without it."], "members": [{"member": "0", "r²SCAN+rVV10": 0.71, "HSE06-D3(BJ)": 0.68, "rev-vdW-DF2": 0.63, "RPBE": 0.4}, {"member": "1", "note": "Its own record lists a doubt. Its step draws two distant sites together, and its energies may be far lower at a closer pair.", "r²SCAN+rVV10": 1.27, "HSE06-D3(BJ)": 1.28, "rev-vdW-DF2": 1.19, "RPBE": 1.02}], "agreement": {"margin": 0.03, "all methods but RPBE": {"on_each_member's_sign": {"agree": 2, "disagree": 0}, "on_each_pair's_order": {"agree": 1, "disagree": 0}}, "all methods": {"on_each_member's_sign": {"agree": 2, "disagree": 0}, "on_each_pair's_order": {"agree": 1, "disagree": 0}}, "HSE06-D3(BJ) against r²SCAN+rVV10": {"on_each_member's_sign": {"agree": 2, "disagree": 0}, "on_each_pair's_order": {"agree": 1, "disagree": 0}, "mean_difference": -0.01, "mean_absolute_difference_as_percent_of_the_mean_size": 2.0, "mean_absolute_difference_in_changes_between_members_as_percent_of_their_mean_size": 7.1}, "rev-vdW-DF2 against r²SCAN+rVV10": {"on_each_member's_sign": {"agree": 2, "disagree": 0}, "on_each_pair's_order": {"agree": 1, "disagree": 0}, "mean_difference": -0.08, "mean_absolute_difference_as_percent_of_the_mean_size": 8.1, "mean_absolute_difference_in_changes_between_members_as_percent_of_their_mean_size": 0.0}, "RPBE against r²SCAN+rVV10": {"on_each_member's_sign": {"agree": 2, "disagree": 0}, "on_each_pair's_order": {"agree": 1, "disagree": 0}, "mean_difference": -0.28, "mean_absolute_difference_as_percent_of_the_mean_size": 28.3, "mean_absolute_difference_in_changes_between_members_as_percent_of_their_mean_size": 10.7}}}, {"quantity": "the largest rise on the whole way from the reactants to the products, any desorption included, in eV", "methods_and_checks": ["Plane-wave PAW DFT on slabs in VASP 6.6.1, with no zero-point terms. A learned potential proposed the structures, r²SCAN+rVV10 converged them, and any other method is a single point on those. This sort of step missed our check against measurements. Against 4 measured apparent activation energies, of silanes with silica's OH and of water with Al–CH₃, with zero-point terms added, r²SCAN+rVV10 was off by 0.27 eV on average (31% of their mean size), and too low in 2. On the same structures the error was 0.26 eV (30%) in HSE06-D3(BJ), 0.28 eV (33%) in rev-vdW-DF2, 0.48 eV (56%) in RPBE. Of 5 differences over 0.3 eV between those cases, r²SCAN+rVV10 had the right sign in 3, and was off by 0.45 eV (55%) on average. One reference was measured in supercritical CO₂, and one is our slope through two measured rates. No barrier of a metal precursor, or on a nitride, was checked. As a rough test of energies, one molecule's ligand exchanges in r²SCAN+rVV10 released this share of a whole cycle's measured heat, which includes the film's condensation: 72% for Al₂O₃. These checks, and any counts of repeated searches, are from calculations in our DFT code, another code. On our DFT code's structures for 81 cases, VASP's barriers and energies differed from that code's by a mean 0.016 eV in r²SCAN+rVV10 (1.4% of their mean size), by 0.009 eV or less in HSE06-D3(BJ) and RPBE (under 1%), and by 0.031 eV in rev-vdW-DF2 (3%). In the 38 quickest of 64 cases that were repeated whole, r²SCAN+rVV10's values differed by a median 0.013 eV (1%). But three of those searches ended with another path or site, and had values up to fourfold, or 1.5 eV, apart. RPBE has no dispersion term, so can put a state that dispersion binds, as it does a large adsorbed molecule, far too high. The methods' agreement is therefore also counted without it."], "members": [{"member": "0", "r²SCAN+rVV10": 1.28, "HSE06-D3(BJ)": 1.14, "rev-vdW-DF2": 1.11, "RPBE": 0.4}, {"member": "1", "note": "Its own record lists a doubt. Its step draws two distant sites together, and its energies may be far lower at a closer pair.", "r²SCAN+rVV10": 2.15, "HSE06-D3(BJ)": 2.05, "rev-vdW-DF2": 1.95, "RPBE": 1.02}], "agreement": {"margin": 0.03, "all methods but RPBE": {"on_each_member's_sign": {"agree": 2, "disagree": 0}, "on_each_pair's_order": {"agree": 1, "disagree": 0}}, "all methods": {"on_each_member's_sign": {"agree": 2, "disagree": 0}, "on_each_pair's_order": {"agree": 1, "disagree": 0}}, "HSE06-D3(BJ) against r²SCAN+rVV10": {"on_each_member's_sign": {"agree": 2, "disagree": 0}, "on_each_pair's_order": {"agree": 1, "disagree": 0}, "mean_difference": -0.12, "mean_absolute_difference_as_percent_of_the_mean_size": 7.0, "mean_absolute_difference_in_changes_between_members_as_percent_of_their_mean_size": 4.6}, "rev-vdW-DF2 against r²SCAN+rVV10": {"on_each_member's_sign": {"agree": 2, "disagree": 0}, "on_each_pair's_order": {"agree": 1, "disagree": 0}, "mean_difference": -0.185, "mean_absolute_difference_as_percent_of_the_mean_size": 10.8, "mean_absolute_difference_in_changes_between_members_as_percent_of_their_mean_size": 3.4}, "RPBE against r²SCAN+rVV10": {"on_each_member's_sign": {"agree": 2, "disagree": 0}, "on_each_pair's_order": {"agree": 1, "disagree": 0}, "mean_difference": -1.0, "mean_absolute_difference_as_percent_of_the_mean_size": 58.6, "mean_absolute_difference_in_changes_between_members_as_percent_of_their_mean_size": 28.7}}}, {"quantity": "the reaction energy, in eV", "methods_and_checks": ["Plane-wave PAW DFT on slabs in VASP 6.6.1, with no zero-point terms. A learned potential proposed the structures, r²SCAN+rVV10 converged them, and any other method is a single point on those. This sort of step missed our check against measurements. Against 4 measured apparent activation energies, of silanes with silica's OH and of water with Al–CH₃, with zero-point terms added, r²SCAN+rVV10 was off by 0.27 eV on average (31% of their mean size), and too low in 2. On the same structures the error was 0.26 eV (30%) in HSE06-D3(BJ), 0.28 eV (33%) in rev-vdW-DF2, 0.48 eV (56%) in RPBE. Of 5 differences over 0.3 eV between those cases, r²SCAN+rVV10 had the right sign in 3, and was off by 0.45 eV (55%) on average. One reference was measured in supercritical CO₂, and one is our slope through two measured rates. No barrier of a metal precursor, or on a nitride, was checked. As a rough test of energies, one molecule's ligand exchanges in r²SCAN+rVV10 released this share of a whole cycle's measured heat, which includes the film's condensation: 72% for Al₂O₃. These checks, and any counts of repeated searches, are from calculations in our DFT code, another code. On our DFT code's structures for 81 cases, VASP's barriers and energies differed from that code's by a mean 0.016 eV in r²SCAN+rVV10 (1.4% of their mean size), by 0.009 eV or less in HSE06-D3(BJ) and RPBE (under 1%), and by 0.031 eV in rev-vdW-DF2 (3%). In the 38 quickest of 64 cases that were repeated whole, r²SCAN+rVV10's values differed by a median 0.013 eV (1%). But three of those searches ended with another path or site, and had values up to fourfold, or 1.5 eV, apart. RPBE has no dispersion term, so can put a state that dispersion binds, as it does a large adsorbed molecule, far too high. The methods' agreement is therefore also counted without it."], "members": [{"member": "0", "r²SCAN+rVV10": -2.81, "HSE06-D3(BJ)": -3.07, "rev-vdW-DF2": -2.47, "RPBE": -1.09}, {"member": "1", "note": "Its own record lists a doubt. Its step draws two distant sites together, and its energies may be far lower at a closer pair.", "r²SCAN+rVV10": 2.08, "HSE06-D3(BJ)": 1.95, "rev-vdW-DF2": 1.86, "RPBE": 0.93}], "agreement": {"margin": 0.03, "all methods but RPBE": {"on_each_member's_sign": {"agree": 2, "disagree": 0}, "on_each_pair's_order": {"agree": 1, "disagree": 0}}, "all methods": {"on_each_member's_sign": {"agree": 2, "disagree": 0}, "on_each_pair's_order": {"agree": 1, "disagree": 0}}, "HSE06-D3(BJ) against r²SCAN+rVV10": {"on_each_member's_sign": {"agree": 2, "disagree": 0}, "on_each_pair's_order": {"agree": 1, "disagree": 0}, "mean_difference": -0.195, "mean_absolute_difference_as_percent_of_the_mean_size": 8.0, "mean_absolute_difference_in_changes_between_members_as_percent_of_their_mean_size": 2.7}, "rev-vdW-DF2 against r²SCAN+rVV10": {"on_each_member's_sign": {"agree": 2, "disagree": 0}, "on_each_pair's_order": {"agree": 1, "disagree": 0}, "mean_difference": 0.06, "mean_absolute_difference_as_percent_of_the_mean_size": 11.5, "mean_absolute_difference_in_changes_between_members_as_percent_of_their_mean_size": 11.5}, "RPBE against r²SCAN+rVV10": {"on_each_member's_sign": {"agree": 2, "disagree": 0}, "on_each_pair's_order": {"agree": 1, "disagree": 0}, "mean_difference": 0.285, "mean_absolute_difference_as_percent_of_the_mean_size": 58.7, "mean_absolute_difference_in_changes_between_members_as_percent_of_their_mean_size": 58.7}}}]}